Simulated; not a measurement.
{"formula": "BiMnOsO6", "space_group": "P4_2nm", "property": "relaxed structure and formation energy", "method": {"name": "r²SCAN+U (U = 1.7 eV on Mn)", "program": "dft", "known_error": "On oxides and halides with a U in our tests, it missed measured formation enthalpies by 0.03 eV per atom and volumes by 1% on average. Its competing phases and elements may have used any of our builds. Put on one zero, their energies agreed within 0.13 meV per atom in nine of ten, but about one magnetic run in fifty ended in another state."}, "notes": ["A learned potential took the relaxation's first steps, and DFT finished it. No distortion of lower symmetry was looked for, except any that an order of spins or orbitals brings, so the crystal may be unstable against one.", "The values with spin–orbit coupling rest on a further run, with no atom moved and the spins started along c. All the others leave it out. In our tests on four compounds of Pb, formation energies lay 0.12 eV per atom below measured enthalpies on average without the coupling, and 0.03 below with it.", "The hull is built from a list of measured and predicted phases of these elements, in the same method. Most of those were relaxed by a learned potential and then loosely by DFT, which in a few left the potential's cell as it was.", "The energies of the metals with a U, and of O₂, F₂ and Cl₂, each have a shift that is fitted to measured formation enthalpies.", "The states at the Fermi level are averaged over about 0.1 eV.", "A label such as O1 counts that element's sites, in the structure's order.", "Our list of phases has no other structure of this formula, so none was compared.", "The magnetic orders were compared without spin–orbit coupling, which is strong on Os, and can change which is lowest.", "r²SCAN+U can choose the wrong magnetic order, or give one to a crystal that really has none."], "caution": "Some of these results are doubtful; see the notes after them.", "structure": {"cell": {"a": 4.814, "c": 9.799}, "sites": [["Bi", "2a", 0, 0, 0], ["Mn", "2a", 0, 0, 0.3322], ["Os", "2a", 0, 0, 0.6669], ["O", "4c", 0.1768, 0.1768, 0.5124], ["O", "4c", 0.1932, 0.1932, 0.8061], ["O", "4c", 0.2228, 0.2228, 0.1722]], "relaxed_in": "r²SCAN+U (U = 1.7 eV on Mn)", "before_relaxation": {"source": "a calculated one from the Alexandria database", "space_group": "P4_2nm", "cell": {"a": 4.895, "c": 9.917}, "sites": [["Bi", "2a", 0, 0, 0], ["Mn", "2a", 0, 0, 0.3326], ["Os", "2a", 0, 0, 0.667], ["O", "4c", 0.1767, 0.1767, 0.5145], ["O", "4c", 0.1921, 0.1921, 0.8064], ["O", "4c", 0.2252, 0.2252, 0.173]]}}, "values": {"formation_energy_eV_per_atom": -1.413, "energy_above_hull_meV_per_atom": 102, "band_gap_eV": 0.0, "states_at_fermi_level_per_eV_per_atom": 0.2, "unenhanced_sommerfeld_coefficient_mJ_per_K2_per_mol_of_atoms": 0.48, "density_g_per_cm3": 8.04, "volume_Å3_per_atom": 12.62, "magnetic_order": "ferrimagnetic", "kind_of_order_is_decided_in_this_method": false, "net_moment_μB_per_formula_unit": 1.0, "formation_energy_with_spin_orbit_eV_per_atom": -1.363, "band_gap_with_spin_orbit_eV": 0.0, "states_at_fermi_level_with_spin_orbit_per_eV_per_atom": 0.26, "dimensions_of_bonding": 3, "is_polar": true, "nearest_neighbours_Å": {"Os–O": 1.89, "Mn–O": 2.1, "Bi–O": 2.2}, "neighbours": {"Bi": "6 O (2 at 2.20, 2 at 2.27 and 2 at 2.31 Å) [BiO₆ octahedron, angles 69 to 103°]", "Mn": "6 O (2 at 2.10, 2 at 2.14 and 2 at 2.18 Å) [MnO₆ octahedron, angles 69 to 102°]", "Os": "6 O (4 at 1.89 and 2 at 1.93 Å) [OsO₆ octahedron, angles 77 to 98°]", "O1": "1 Os at 1.93 Å, 1 Mn at 2.14 Å and 1 Bi at 2.20 Å", "O2": "1 Os at 1.89 Å, 1 Mn at 2.10 Å and 1 Bi at 2.31 Å", "O3": "1 Os at 1.89 Å, 1 Mn at 2.18 Å and 1 Bi at 2.27 Å"}, "shortest_distances_of_other_pairs_Å": {"Bi–Mn": 3.26, "Bi–Os": 3.26, "Mn–Os": 3.28}, "lowest_mixture_of_other_formulas": [{"formula": "BiOsO4", "space_group": "C2/c", "share_of_atoms": 0.4, "formation_energy_eV_per_atom": -1.337, "structure_is_from": "our own calculations"}, {"formula": "BiMn2O5", "space_group": "Pbam", "share_of_atoms": 0.356, "formation_energy_eV_per_atom": -1.814, "structure_is_from": "the Materials Project"}, {"formula": "MnOsO4", "space_group": "P-42_1m", "share_of_atoms": 0.133, "formation_energy_eV_per_atom": -1.559, "structure_is_from": "our own calculations"}, {"formula": "OsO4", "space_group": "C2/c", "share_of_atoms": 0.111, "formation_energy_eV_per_atom": -1.141, "structure_is_from": "the Materials Project"}], "energy_above_that_mixture_meV_per_atom": 102}, "notes_on_the_results": {"notes": ["Through its 6 O, Bi shares edges with 1 Mn and 1 Os, and corners with 4 Mn and 4 Os. Through its 6 O, Mn shares edges with 1 Bi and 1 Os, and corners with 4 Bi and 4 Os. Through its 6 O, Os shares edges with 1 Bi and 1 Mn, and corners with 4 Bi and 4 Mn.", "The formation energy is relative to rhombohedral Bi, Mn's fitted energy, hcp Os and O₂'s fitted energy.", "The magnetic order is undecided, since the lowest states are too close to rank with confidence.", "In its magnetic order, a distortion shifts atoms by up to 0.01 Å, which is averaged out in the structure that is given. Before that averaging, half of Mn has 6 O (2 at 2.11, 2 at 2.12 and 2 at 2.18 Å) and half has 6 O (2 at 2.10, 2 at 2.15 and 2 at 2.18 Å).", "Occupations of the d shells' natural orbitals, out of 1 for each spin, with U = 1.7 eV on Mn: Mn, majority 0.99 × 2, 0.98, 0.95, 0.93 and minority 0.10 × 2, 0.04 × 2, 0.02.", "The electrons with a U may settle in several states, and this is the lowest that a search found in this cell.", "It has no gap, as the valence and conduction bands overlap, by at least 0.40 eV.", "With spin–orbit coupling it has no gap, as the valence and conduction bands, of both spins together, overlap by at least 0.38 eV. Without it there is none, as they overlap by at least 0.40 eV. The two overlaps come from different k-points, so a change in them needn't all be the coupling's.", "The crystal comes out as a metal with its U, which suits insulators: a U favours moments, and an order of charges or orbitals that would open a gap can be missed."]}, "run_times": {"relaxation_and_ground_state": ["The learned potential PET-OMat, first guess at the structure, which DFT may not use (18 atoms): 12 s on 4 vCPUs (Intel Xeon).", "r²SCAN+U single point, 7 runs (18 atoms, spin-polarised): from 22 s (32 k-points, light settings) to 62 s (150 k-points, light settings) on 4 vCPUs (Intel Xeon), summing to 4.3 min.", "r²SCAN+U single point, 18 runs (spin-polarised): from 15 s (36 atoms, 75 k-points, light settings) to 2.7 min (36 atoms, 256 k-points) on 16 vCPUs (Intel Xeon), summing to 12 min.", "r²SCAN+U search for the lowest filling of the orbitals, 2 runs (18 atoms, spin-polarised, light settings): 39 s (16 k-points) and 3.5 min (18 k-points) on 4 vCPUs (Intel Xeon).", "r²SCAN+U relaxation, 6 runs (spin-polarised): from 27 s (18 atoms, 192 k-points, 9 steps) to 4.7 min (36 atoms, 90 k-points, 11 steps) on 16 vCPUs, summing to 9.5 min.", "r²SCAN+U single point (18 atoms, 128 k-points, spin-polarised, light settings): 3.3 min on 16 vCPUs (Intel Xeon).", "r²SCAN+U single point with band energies, 5 runs (18 atoms, 512 k-points, spin-polarised): from 50 s (bands at 10 k-points) to 2.1 min (bands at 187 k-points) on 16 vCPUs (Intel Xeon), summing to 6.1 min.", "r²SCAN+U single point with density of states (18 atoms, 72 k-points, 576-point k-mesh for the density of states, spin-polarised): 29 s on 16 vCPUs (Intel Xeon).", "r²SCAN+U+SOC single point with density of states (18 atoms, 72 k-points, 576-point k-mesh for the density of states): 77 s on 16 vCPUs (AMD EPYC).", "r²SCAN+U+SOC single point with band energies (18 atoms, 72 k-points, bands at 20 k-points): 45 s on 16 vCPUs (Intel Xeon).", "Together these used 9.6 vCPU-hours."]}}